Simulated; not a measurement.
{"material": "amorphous SiO₂/largely crystalline HfO₂ with an oxide layer of 75% Ho and 25% Gd", "family": "dipole layers between amorphous silica and largely crystalline hafnia", "design": {"dopant": "Ho", "codopant": "Gd", "share": 25}, "added_cations_1e14_per_cm2": {"Gd": 1.81, "Ho": 5.44}, "method": "Learned potentials made this structure. NEP89 quenched the two films, and PET-MAD relaxed them, and then, with every mass set to 25 u, melted the middle of the stack at 5000 K, held it at 3200 K for 4.5 ps, cooled it to 1400 K in 9 ps and then to 100 K, and relaxed it. r²SCAN in VASP at 420 eV (PAW, Γ point, dipole correction) then relaxed it for up to 12 steps, towards 0.12 eV/Å. Atoms tagged 0 stayed where the potentials put them, and those tagged 2 moved as one body. A threshold shift is the vacuum step of a blank, which is the same stack with a layer of HfO₂, less this stack's. The learned potential is poor for open 4f shells, so it melted Y in place of Gd, and only the DFT relaxation tells the two apart. There Gd is trivalent, with its 4f electrons held in the core, so their levels are left out of the gap. The learned potential is poor for open 4f shells, so it melted Y in place of Ho, and only the DFT relaxation tells the two apart. There Ho is trivalent, with its 4f electrons held in the core, so their levels are left out of the gap. Our DFT code has no PAW file of Eu, Gd or Yb with 4f in the core, so VASP calculated these cells. The undoped ones are our DFT code's.", "check_against_measurements": "This method missed its check: for six elements, differences between mean shifts were 0.32 V off, where 0.25 was allowed and predicting no change gives 0.44. That supports a large change's direction, and not its size. The other quantities are unchecked. Measured with Gd alone, in other stacks: about −0.35 V from a cap of unknown dose, though +0.11 V without the gate's silicon overlayer (Caraveo-Frescas et al., Applied Physics Letters, 2012). No measured shift was compared for Ho.", "limits": "There is no silicon channel, gate metal or fixed charge, and the layer was put at the interface by hand. The potentials have no explicit long-range electrostatics. PET-MAD's energies favour large dipoles more than r²SCAN's do, so it probably exaggerates differences between layers. The slab's free faces can set its gap. The melt's height is fixed by an assumed volume for each oxide, which the added thickness mostly repeats.", "note": "This is one small glass. Its step scatters from glass to glass by 0.6 to 1.2 V, depending on the layer, so only the mean of many is a prediction. A state's shares are of its weight inside VASP's PAW spheres, and another division would give other shares.", "caution": "Some of these results are doubtful; see the notes after them.", "zero_of_the_shifts": "The blank only adds HfO₂ to HfO₂, which should shift nothing, yet its vacuum step lies 0.26 ± 0.05 V from that of the stack with no layer, for an unknown cause. So the zero of these shifts is unsure by about that much, and those from the blank were mostly more negative than the measured ones. This layer's mean shift is negative from the blank and positive from the stack with no layer, so the calculation doesn't show which way it moves a threshold.", "threshold_shift_of_all_cells_V": {"mean": -0.245, "standard_error": 0.076, "cells": 127, "mean_from_the_stack_with_no_layer": 0.015}, "r2SCAN": {"vacuum_step_hafnia_less_silica_eV": -1.385, "slab_gap_eV": 4.4, "highest_filled_state_shares": {"O": 0.95, "Si": 0.0, "Hf": 0.05, "Ho": 0.0, "Gd": 0.0}, "lowest_empty_state_shares": {"O": 0.21, "Si": 0.0, "Hf": 0.14, "Ho": 0.52, "Gd": 0.13}, "threshold_shift_V": -0.038, "largest_force_left_eV_per_angstrom": 0.747, "dopants": {"Gd": {"effective_coordination_number": 5.33, "oxygen_bond_angstrom": 2.296, "share_of_its_oxygens_on_Si": 0.5, "share_of_its_oxygens_on_Hf": 0.5}, "Ho": {"effective_coordination_number": 4.81, "oxygen_bond_angstrom": 2.218, "share_of_its_oxygens_on_Si": 0.57, "share_of_its_oxygens_on_Hf": 0.43}}, "Si_O_Si_bridges": 41, "oxygens_on_one_Si": 14, "O_O_bonds": 0}, "structure_from_the_learned_potentials": {"cell_angstrom": [10.5, 10.5, 29.0], "elements": "O O Si O O O O O O Si Si O Si Si Si O O O Si O O O Si O O O Si Si O O Si O O O Si O Si O O Si O O O O O Si O Si O Si Si O O Si Si Si O O O O O Si O O O O Si Si O O O O Hf Hf O Hf O O Hf O Hf O O Hf Hf O Hf O Hf O O O O O O Hf O O O O O Hf O Hf O O Hf Hf O O Hf O O O O O O O O O Hf O O O O Hf O O Hf Hf Hf O O Hf O Hf Hf O O O O O Hf O Ho O Ho O Gd O Ho O Ho Ho Ho O O O O O Gd O O O", "tags": "10000100011111010100010000011110100100011101110110011100100100010010101011121212111122212122221111112211112121212221212212112212111122222222112211111111111111111111", "positions_angstrom": [[5.178, 4.21, 10.063], [2.27, 1.735, 8.304], [4.449, 5.534, 6.107], [8.019, 7.15, 5.114], [8.524, 3.012, 6.339], [0.303, 4.854, 10.461], [5.318, 6.712, 5.366], [0.569, 9.319, 8.554], [6.514, 10.289, 7.604], [2.881, 0.82, 9.492], [2.959, 7.197, 11.911], [5.826, 8.624, 9.665], [0.698, 1.209, 11.74], [0.805, 8.903, 12.8], [6.81, 8.898, 8.422], [6.443, 1.517, 16.303], [5.598, 1.404, 5.742], [8.336, 9.034, 9.047], [6.651, 0.181, 6.006], [6.735, 7.722, 7.312], [9.37, 0.597, 7.758], [2.296, 8.67, 12.135], [8.494, 4.187, 7.451], [1.124, 5.967, 8.23], [9.398, 8.479, 6.805], [2.342, 7.92, 7.083], [1.857, 1.486, 6.717], [9.726, 3.585, 10.15], [4.053, 1.777, 10.097], [2.309, 6.509, 10.597], [6.96, 1.07, 14.802], [7.057, 4.287, 8.152], [3.492, 3.583, 11.989], [2.818, 5.676, 6.013], [5.484, 4.293, 8.496], [1.039, 2.013, 13.13], [4.62, 2.615, 6.239], [8.17, 0.663, 5.57], [8.886, 5.684, 7.035], [5.95, 8.044, 11.18], [2.804, 6.337, 13.316], [6.826, 6.284, 16.055], [1.88, 10.378, 6.485], [4.559, 7.356, 11.68], [10.281, 2.162, 10.754], [1.649, 5.359, 9.668], [4.791, 5.529, 7.702], [3.828, 3.371, 10.458], [6.16, 9.348, 12.174], [1.972, 9.331, 7.718], [1.638, 6.504, 6.763], [8.497, 4.137, 10.992], [0.08, 10.248, 12.228], [8.379, 5.806, 15.582], [9.27, 1.555, 6.435], [6.573, 7.714, 5.692], [0.049, 7.48, 12.588], [0.367, 1.914, 6.158], [4.869, 4.063, 5.507], [7.175, 9.9, 14.761], [4.868, 2.918, 7.841], [9.285, 6.987, 6.153], [3.149, 9.836, 8.71], [8.049, 1.931, 14.1], [9.59, 3.572, 8.479], [6.321, 9.27, 5.22], [5.888, 9.705, 13.689], [9.541, 9.507, 8.061], [1.901, 0.7, 10.77], [3.066, 2.214, 5.92], [2.651, 4.1, 9.544], [0.346, 6.641, 5.762], [4.832, 4.331, 19.733], [8.358, 4.261, 19.788], [10.069, 0.409, 20.197], [3.095, 0.698, 22.348], [6.627, 0.393, 20.256], [8.345, 9.79, 21.87], [4.816, 9.459, 19.788], [6.593, 7.385, 23.883], [10.054, 1.705, 18.464], [6.506, 5.718, 20.174], [10.096, 8.349, 19.948], [6.682, 1.652, 18.643], [10.094, 5.946, 22.36], [3.091, 4.572, 23.833], [8.348, 3.281, 23.456], [8.296, 8.128, 18.173], [4.846, 8.533, 23.454], [4.935, 8.269, 17.836], [1.346, 7.062, 22.067], [4.843, 1.816, 22.063], [4.845, 7.064, 22.065], [3.092, 9.822, 23.816], [5.471, 0.799, 13.991], [8.345, 9.496, 19.751], [1.311, 5.723, 18.259], [3.084, 0.645, 16.48], [8.326, 0.379, 18.303], [1.292, 0.39, 18.378], [10.093, 7.384, 23.882], [3.095, 5.945, 22.36], [3.1, 0.405, 20.181], [1.379, 4.286, 19.712], [2.854, 6.894, 16.16], [1.408, 2.87, 18.175], [6.594, 5.948, 22.357], [3.058, 1.662, 18.503], [10.098, 2.131, 23.876], [6.52, 8.364, 19.939], [8.345, 8.536, 23.455], [8.247, 5.615, 18.325], [8.35, 4.54, 21.877], [1.349, 1.816, 22.058], [1.34, 9.787, 21.869], [6.575, 3.154, 20.037], [6.597, 9.828, 23.826], [3.066, 8.365, 19.695], [4.85, 9.788, 21.87], [10.099, 4.574, 23.834], [1.286, 9.468, 19.772], [3.095, 2.128, 23.883], [4.913, 5.608, 18.042], [10.074, 5.678, 20.172], [4.84, 4.538, 21.877], [4.844, 3.281, 23.458], [4.876, 8.736, 14.495], [6.595, 4.574, 23.828], [2.996, 6.903, 18.196], [6.616, 6.94, 18.446], [10.0, 6.896, 18.431], [3.155, 5.685, 20.084], [8.343, 7.064, 22.066], [10.097, 0.696, 22.35], [6.595, 2.134, 23.879], [1.345, 8.531, 23.454], [6.595, 0.699, 22.351], [3.097, 7.382, 23.886], [10.094, 9.826, 23.825], [8.346, 1.815, 22.063], [3.154, 3.14, 19.952], [4.939, 2.917, 18.082], [1.347, 3.28, 23.456], [1.345, 4.536, 21.875], [8.926, 6.076, 11.859], [10.117, 3.166, 19.935], [4.925, 10.075, 16.379], [0.96, 4.398, 14.637], [0.796, 6.556, 14.701], [8.825, 5.999, 14.031], [2.754, 3.48, 13.879], [9.682, 6.53, 16.335], [6.076, 3.996, 16.416], [4.461, 6.558, 14.845], [9.866, 2.832, 14.824], [4.946, 0.398, 18.385], [7.164, 7.055, 11.37], [0.991, 8.956, 14.442], [4.549, 4.358, 15.002], [8.289, 2.88, 18.207], [1.158, 10.126, 16.294], [10.311, 1.366, 16.372], [8.278, 4.186, 15.78], [1.167, 8.303, 17.883]]}, "structure_after_r2SCAN": {"cell_angstrom": [10.5, 10.5, 29.0], "elements": "O O Si O O O O O O Si Si O Si Si Si O O O Si O O O Si O O O Si Si O O Si O O O Si O Si O O Si O O O O O Si O Si O Si Si O O Si Si Si O O O O O Si O O O O Si Si O O O O Hf Hf O Hf O O Hf O Hf O O Hf Hf O Hf O Hf O O O O O O Hf O O O O O Hf O Hf O O Hf Hf O O Hf O O O O O O O O O Hf O O O O Hf O O Hf Hf Hf O O Hf O Hf Hf O O O O O Hf O Ho O Ho O Gd O Ho O Ho Ho Ho O O O O O Gd O O O", "tags": "10000100011111010100010000011110100100011101110110011100100100010010101011121212111122212122221111112211112121212221212212112212111122222222112211111111111111111111", "positions_angstrom": [[5.142, 4.174, 10.07], [2.27, 1.735, 8.304], [4.449, 5.534, 6.107], [8.019, 7.15, 5.114], [8.524, 3.012, 6.339], [0.323, 4.806, 10.384], [5.318, 6.712, 5.366], [0.569, 9.319, 8.554], [6.514, 10.289, 7.604], [2.925, 0.808, 9.465], [2.904, 7.269, 11.666], [5.707, 8.772, 9.579], [0.57, 1.077, 11.486], [0.657, 8.852, 12.249], [6.81, 8.898, 8.422], [5.74, 1.684, 15.6], [5.598, 1.404, 5.742], [8.338, 9.02, 9.052], [6.651, 0.181, 6.006], [6.735, 7.722, 7.312], [9.37, 0.597, 7.758], [2.196, 8.741, 11.702], [8.494, 4.187, 7.451], [1.124, 5.967, 8.23], [9.398, 8.479, 6.805], [2.342, 7.92, 7.083], [1.857, 1.486, 6.717], [9.763, 3.551, 10.122], [4.109, 1.729, 10.064], [2.379, 6.491, 10.374], [6.518, 1.195, 14.219], [7.057, 4.287, 8.152], [3.27, 3.382, 11.953], [2.818, 5.676, 6.013], [5.484, 4.293, 8.496], [0.685, 1.728, 12.981], [4.62, 2.615, 6.239], [8.17, 0.663, 5.57], [8.886, 5.684, 7.035], [5.91, 7.873, 10.91], [2.589, 6.509, 13.05], [6.29, 6.475, 15.3], [1.88, 10.378, 6.485], [4.511, 7.381, 11.534], [10.267, 2.075, 10.521], [1.676, 5.297, 9.599], [4.791, 5.529, 7.702], [3.799, 3.302, 10.46], [6.494, 8.889, 12.06], [1.972, 9.331, 7.718], [1.638, 6.504, 6.763], [8.656, 3.994, 11.192], [-0.141, 10.143, 11.668], [7.851, 6.107, 14.859], [9.27, 1.555, 6.435], [6.573, 7.714, 5.692], [-0.054, 7.437, 12.0], [0.367, 1.914, 6.158], [4.869, 4.063, 5.507], [7.147, 10.135, 14.355], [4.868, 2.918, 7.841], [9.285, 6.987, 6.153], [3.149, 9.836, 8.71], [7.332, 2.233, 13.402], [9.59, 3.572, 8.479], [6.321, 9.27, 5.22], [5.926, 9.488, 13.413], [9.541, 9.507, 8.061], [1.935, 0.725, 10.738], [3.066, 2.214, 5.92], [2.652, 4.026, 9.483], [0.346, 6.641, 5.762], [4.081, 4.592, 18.86], [7.55, 4.505, 18.949], [9.352, 0.711, 19.278], [2.284, 0.964, 21.467], [5.781, 0.626, 19.399], [7.534, 10.056, 20.989], [4.029, 9.703, 18.926], [5.782, 7.651, 23.002], [9.241, 1.984, 17.519], [5.734, 5.975, 19.353], [9.307, 8.664, 19.153], [5.844, 1.873, 17.85], [9.283, 6.212, 21.479], [2.28, 4.838, 22.952], [7.537, 3.547, 22.575], [7.544, 8.364, 17.387], [4.035, 8.799, 22.573], [4.091, 8.499, 17.112], [0.535, 7.328, 21.186], [4.032, 2.082, 21.182], [4.034, 7.33, 21.184], [2.282, 10.088, 22.935], [5.164, 0.519, 13.415], [7.575, 9.752, 18.898], [0.497, 5.904, 17.459], [2.446, 1.398, 15.376], [7.539, 0.663, 17.488], [0.53, 0.601, 17.26], [9.282, 7.65, 23.001], [2.284, 6.211, 21.479], [2.24, 0.736, 19.278], [0.558, 4.509, 18.867], [2.23, 7.02, 15.634], [0.627, 3.103, 17.35], [5.783, 6.214, 21.476], [2.309, 2.004, 17.656], [9.288, 2.397, 22.995], [5.751, 8.641, 19.116], [7.534, 8.802, 22.574], [7.469, 5.848, 17.505], [7.539, 4.806, 20.996], [0.538, 2.082, 21.177], [0.529, 10.053, 20.988], [5.776, 3.405, 19.222], [5.786, 10.094, 22.945], [2.285, 8.699, 19.049], [4.039, 10.054, 20.989], [9.288, 4.84, 22.953], [0.501, 9.818, 18.862], [2.284, 2.394, 23.002], [4.356, 5.808, 17.173], [9.269, 5.926, 19.359], [4.029, 4.804, 20.996], [4.033, 3.547, 22.577], [4.814, 8.668, 14.234], [5.784, 4.84, 22.947], [2.126, 7.238, 17.575], [5.868, 7.202, 17.677], [9.267, 7.174, 17.695], [2.395, 5.956, 19.227], [7.532, 7.331, 21.184], [9.286, 0.962, 21.469], [5.784, 2.4, 22.998], [0.534, 8.797, 22.573], [5.784, 0.965, 21.47], [2.286, 7.648, 23.005], [9.283, 10.092, 22.944], [7.535, 2.082, 21.182], [2.368, 3.442, 19.08], [4.174, 3.135, 17.302], [0.536, 3.546, 22.575], [0.534, 4.802, 20.994], [8.809, 6.188, 11.318], [9.284, 3.427, 18.988], [4.101, 10.445, 15.484], [0.577, 4.456, 13.967], [0.494, 6.638, 14.271], [8.282, 6.331, 13.32], [2.424, 3.337, 13.833], [9.086, 6.848, 15.638], [5.791, 4.157, 15.783], [4.035, 6.609, 14.659], [9.184, 3.282, 13.729], [4.089, 0.623, 17.494], [6.964, 6.74, 10.571], [0.701, 9.013, 13.874], [4.137, 4.434, 14.566], [7.385, 3.148, 17.337], [0.427, 10.943, 14.994], [9.405, 1.923, 15.442], [7.854, 4.479, 14.992], [0.492, 8.407, 17.293]]}, "notes_on_the_results": {"known_limit": "Where our DFT code holds a lanthanide's 4f shell in the core, it uses pslibrary's PAW files with an added f projector. That projector was set by agreement with VASP, so a repeat in VASP isn't wholly independent. "}, "run_times": ["melt and quench of 2 cells with the learned potential PET-MAD, 64 runs (164 atoms): 2,476 to 5,236 s each on 4 vCPUs (AMD EPYC, Intel Xeon).", "r²SCAN relaxation in VASP, 128 runs (164 atoms): 1,748 to 6,874 s each on 16 vCPUs (AMD EPYC, Intel Xeon).", "HSE06 single point in VASP, 4 runs (164 atoms): 1,313 to 2,103 s each on 16 vCPUs (AMD EPYC, Intel Xeon)."]}